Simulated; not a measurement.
{"formula": "Tm2Cu2In", "space_group": "P4/mbm", "property": "phonon spectrum", "method": {"name": "harmonic phonons by finite displacements in r²SCAN", "program": "Our DFT code for the forces and phonopy 4.13 for the interpolation, with our own scripts for the force constants and sums", "known_error": "In our tests on crystals that r²SCAN makes metals without moments, the entropy at 298 K was typically 2% from the measured one and at worst 13% too low (13 crystals), the highest optical frequency at Γ, without any longitudinal shift, typically 4% and at worst 14% (14), and the zone's boundary wasn't tested."}, "notes": ["The force constants are from frozen waves at 7 distinct wavevectors, on a superlattice that is at least 14 Å across.", "The electrons are smeared by 0.15 eV, which weakens any anomaly that comes from the Fermi surface.", "The sums over the modes are given whether or not the crystal survives to each temperature, and leave out anharmonicity, thermal expansion and the electrons' part.", "The sums also lack the part of the 4f electrons that are held in the core.", "The k-points can move a metal's low modes far: in our tests a denser mesh raised one by half in one metal, and made a large imaginary one real in another.", "An instability that the Fermi surface causes between the calculated wavevectors could be missed, as could a weak one to a uniform strain.", "The Debye temperature is that of a Debye spectrum with the same mean frequency, and can lie far from the usual one, which rests on the sound waves.", "The dispersion's lines are in the reciprocal axes of the conventional cell, and run from Γ up to the wave that doubles the primitive cell. A point with * is interpolated, which is least sure for the lowest branches, and can make a real mode imaginary.", "Our tests of these vibrations against measurement had no crystal with a partly filled 4f shell in the core.", "The remaining notes are on the crystal's structure and ground state.", "Tm is calculated as trivalent, with its 4f electrons held in the core, so their moment and levels are left out. Its PAW file is pslibrary's, regenerated with an added f projector that was set by agreement with VASP."], "structure": {"cell": {"a": 7.397, "c": 3.656}, "sites": [["Tm", "4g", 0.1709, 0.6709, 0], ["Cu", "4h", 0.3791, 0.8791, 0.5], ["In", "2b", 0, 0, 0.5]], "relaxed_in": "r²SCAN", "starting_structure": "a calculated one from the Materials Project"}, "values": {"has_imaginary_modes": false, "highest_frequency_cm-1": 190, "optical_frequencies_at_gamma_cm-1": [69, 69, 73, 73, 83, 85, 86, 86, 88, 97, 112, 115, 115, 125, 125, 135, 137, 143, 143, 143, 146, 146, 149, 149, 157, 186, 190], "frequencies_at_zone_boundary_cm-1": {"A": [34, 34, 66, 66, 78, 78, 80, 80, 84, 84, 87, 87, 88, 88, 111, 111, 122, 122, 130, 130, 133, 133, 135, 135, 143, 143, 151, 151, 188, 188], "Z": [37, 44, 59, 70, 70, 76, 76, 79, 83, 83, 97, 108, 108, 110, 113, 113, 116, 117, 123, 126, 130, 130, 133, 133, 137, 145, 157, 157, 184, 188], "R": [45, 45, 58, 58, 73, 73, 80, 80, 90, 90, 94, 94, 98, 98, 110, 110, 119, 119, 132, 132, 132, 132, 142, 142, 143, 143, 147, 147, 187, 187], "X": [45, 45, 50, 50, 65, 65, 75, 75, 87, 87, 93, 93, 96, 96, 112, 112, 125, 125, 140, 140, 143, 143, 145, 145, 147, 147, 152, 152, 190, 190], "M": [51, 51, 54, 54, 68, 68, 68, 68, 91, 91, 95, 95, 98, 98, 108, 108, 116, 116, 140, 140, 142, 142, 145, 145, 149, 149, 150, 150, 187, 187]}, "dispersion_cm-1": {"(ζ, 0, 0)": {"ζ = 0": [0, 0, 0, 69, 69, 73, 73, 83, 85, 86, 86, 88, 97, 112, 115, 115, 125, 125, 135, 137, 143, 143, 143, 146, 146, 149, 149, 157, 186, 190], "ζ = 1/4*": [24, 26, 41, 62, 65, 71, 72, 80, 86, 86, 87, 94, 97, 104, 113, 115, 124, 126, 136, 140, 142, 144, 145, 145, 147, 148, 149, 155, 188, 190], "ζ = 1/2": [45, 45, 50, 50, 65, 65, 75, 75, 87, 87, 93, 93, 96, 96, 112, 112, 125, 125, 140, 140, 143, 143, 145, 145, 147, 147, 152, 152, 190, 190]}, "(ζ, ζ, 0)": {"ζ = 0": [0, 0, 0, 69, 69, 73, 73, 83, 85, 86, 86, 88, 97, 112, 115, 115, 125, 125, 135, 137, 143, 143, 143, 146, 146, 149, 149, 157, 186, 190], "ζ = 1/4*": [29, 36, 57, 58, 62, 69, 73, 75, 84, 88, 88, 96, 97, 102, 112, 115, 122, 122, 137, 141, 142, 144, 145, 146, 146, 148, 149, 154, 188, 190], "ζ = 1/2": [51, 51, 54, 54, 68, 68, 68, 68, 91, 91, 95, 95, 98, 98, 108, 108, 116, 116, 140, 140, 142, 142, 145, 145, 149, 149, 150, 150, 187, 187]}, "(0, 0, ζ)": {"ζ = 0": [0, 0, 0, 69, 69, 73, 73, 83, 85, 86, 86, 88, 97, 112, 115, 115, 125, 125, 135, 137, 143, 143, 143, 146, 146, 149, 149, 157, 186, 190], "ζ = 1/4*": [49, 49, 66, 68, 70, 70, 75, 82, 82, 83, 94, 96, 101, 104, 118, 118, 119, 119, 130, 134, 134, 142, 143, 144, 144, 148, 152, 152, 187, 188], "ζ = 1/2": [37, 44, 59, 70, 70, 76, 76, 79, 83, 83, 97, 108, 108, 110, 113, 113, 116, 117, 123, 126, 130, 130, 133, 133, 137, 145, 157, 157, 184, 188]}}, "density_of_states": {"bin_width_cm-1": 10, "percent_of_modes": [0, 0, 0, 1, 4, 4, 7, 9, 9, 8, 4, 11, 3, 12, 15, 5, 0, 0, 7, 0]}, "mean_frequency_cm-1": 111, "mean_frequency_by_element_cm-1": {"Tm": 92, "Cu": 137, "In": 98}, "debye_temperature_of_the_mean_frequency_K": 213, "widest_gap_cm-1": 27, "branch_groups": [{"branches": 28, "range_cm-1": [0, 157], "kinetic_energy_percent": {"Tm": 42, "Cu": 36, "In": 21}}, {"branches": 2, "range_cm-1": [184, 190], "kinetic_energy_percent": {"Cu": 93}}], "zero_point_energy_meV_per_atom": 20.6, "vibrational_free_energy_meV_per_atom": {"50 K": 20, "100 K": 13, "200 K": -14, "298 K": -52, "600 K": -216, "1000 K": -492}, "vibrational_entropy_J_per_K_mol_atoms": {"50 K": 6.4, "100 K": 17.7, "200 K": 33.0, "298 K": 42.6, "600 K": 59.8, "1000 K": 72.5}, "isochoric_heat_capacity_J_per_K_mol_atoms": {"50 K": 11.9, "100 K": 20.0, "200 K": 23.5, "298 K": 24.3, "600 K": 24.8, "1000 K": 24.9}, "isochoric_specific_heat_at_298_K_J_per_g_K": 0.209, "mean_on_site_force_constant_N_per_m": {"Tm": 94, "Cu": 74, "In": 70}, "rms_displacement_along_one_axis_at_298_K_Å": {"Tm": 0.09, "Cu": 0.098, "In": 0.099}, "rms_displacement_along_one_axis_at_0_K_Å": {"Tm": 0.035, "Cu": 0.047, "In": 0.041}, "rms_displacement_by_axis_at_298_K_Å": {"Tm": {"c": 0.085, "perpendicular to c": 0.092}, "Cu": {"c": 0.108, "perpendicular to c": 0.093}, "In": {"c": 0.117, "perpendicular to c": 0.088}}}, "ground_state": {"method": "r²SCAN", "program": "our DFT code", "energy_above_hull_meV_per_atom": 0, "magnetic_order_without_4f_moments": "none"}, "notes_on_the_results": {"notes": ["The zone's boundary is listed only where a wave doubles the cell. The softest mode there has 51% of its kinetic energy on Tm, 39% on In and 10% on Cu. In moves furthest."]}, "run_times": {"this_property": ["Our DFT code, r²SCAN single point (10 atoms, 512 k-points): 29 s on 4 vCPUs (Intel Xeon).", "Our DFT code, r²SCAN single point, 33 runs: from 30 s (10 atoms, 512 k-points) to 8.6 min (40 atoms, 128 k-points) on 16 vCPUs, summing to 1.8 h.", "phonopy, phonon spectrum and thermal properties from given force constants (10 atoms): 1 s on 4 vCPUs (AMD EPYC).", "phonopy, phonon density of states from given force constants (10 atoms): 1 s on 4 vCPUs (AMD EPYC).", "phonopy, phonon dispersion from given force constants (10 atoms): 1 s on 4 vCPUs (AMD EPYC).", "Together these used 29 vCPU-hours."]}}